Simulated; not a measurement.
{"conductor": "NiAl (CsCl type)", "boundary": "Σ9 (221)[1-10] symmetric tilt boundary", "disorientation_deg": 38.9, "guest": "C as an interstitial", "series": ["The resistance that guests add to the Σ9 (221)[1-10] symmetric tilt boundary of NiAl (CsCl type)", "The resistance that C adds to conductors' grain boundaries"], "method": "Landauer transmission at zero bias between two semi-infinite perfect crystals, from plane-wave PAW DFT in our DFT code, in r²SCAN, PBEsol and LAK (the meta-GGA of Lebeda, Aschebrock and Kümmel), all on one structure. The junction's potential comes from a slab of 103 atoms, with about 15 Å or more of each crystal, k-points that span 38 Å or more, a Gaussian smearing of 0.1 eV and no search for lower electronic states. Each crystal's potential comes from a bulk run of its own. The plane waves fade out smoothly around 480 eV in r²SCAN, 390 eV in PBEsol and 570 eV in LAK. The conductance per area, G, is averaged over the electrons' energies at 300 K, with the atoms at rest, and is summed over 597 inequivalent k-points in r²SCAN, which the program refined. With G₁ and G₂ the perfect crystals' ballistic conductances, the specific resistance is 1/G − (1/G₁ + 1/G₂)/2, a formula that takes the arriving electrons' directions to be randomised. 1 fΩ m² is 10⁻¹⁵ Ω m². Those sizes and methods are of the cell with 4.06 guests per nm². The clean boundary has the same cutoffs, in its own repeat.", "structure_found_by": "The clean boundary is flat, ordered and at 0 K. 5,180 trials on interatomic potentials, ranked by the learned potential PET-MAD, proposed its forms, at the crystal's own composition. r²SCAN relaxed the best in a periodic bicrystal, whose boundaries are about 14 Å apart, and this is the lowest that ended soundly, or the simplest that ties with it. It was then set between two perfect crystals at r²SCAN's lattice, which were held at the offset of that bicrystal's grains, and r²SCAN relaxed the 20 Å between them again, in a slab with about 7 Å or more of each. At 1.35 guests per nm², a learned potential proposed the guest's sites, r²SCAN relaxed 6 of them, and the lowest sound one was taken. Each denser cell starts from that site in a smaller repeat, with no new search, so it needn't be the lowest form at its coverage, and whether it would form wasn't calculated. Every cell was relaxed as a bicrystal with guests at one of its two boundaries, whose grains could part and slide, and then between perfect crystals as the clean one was. The guests are an ordered array, and not a random one. The dilute guest had no moment over 0.1 μB, so no cell has spin.", "tests": "On 15 ordered grain boundaries in 11 conductors, 25 Å of each crystal in the slab changed the resistance by at most 0.5%. Relaxing a region about 10 Å thicker around each of those boundaries changed its resistance by at most 2%. As a second code, SIESTA with TBtrans repeated 200 of our smaller ordered boundaries in PBEsol, on the same structures and by the same formula. Of those, 95 had a guest, and 183 were drawn at random. It gave no result on 2 more. Our DFT code's whole resistance differed from SIESTA's by a median 1.3%, and by at most 20%. In seven null tests, in which the guest was the host's own atom in a shaken supercell, the resistance came within 1.5% of the clean boundary's, and our margin for a real change is twice that. Without the refined run, what the guests add in the main method moved by a median 0.2% of the clean boundary's resistance, and by at most 3%, in 51 cells of 19 cases. A null test at copper's coherent twin was then 3.6% off, so without that run the margin is 7% at a boundary that reflects under a tenth.", "lab_check": "We found no usable measurement of what a known amount of an impurity adds to a boundary's resistance. On elemental metals' clean boundaries this method missed its lab check, as in earlier studies, since real polycrystals resisted up to several times as much.", "doubts": ["Some of these results are doubtful; see the notes after them."], "the_dilute_site": {"about": "In r²SCAN, PBEsol and RPBE, on r²SCAN's structures, scaled to each method's lattice, at a fixed length and at 0 K. A negative energy favours the boundary over the guest's lowest such site in the bulk. In 20 tests, twice the area moved such an energy by about 0.04 eV on average (3 to 6% of the mean size), and by 0.2 eV at most. The lab check above isn't of these energies.", "sort": "an added atom", "distance_from_the_boundary's_plane_A": 1.37, "segregation_energy_eV": {"r²SCAN": -1.14, "PBEsol": -1.06, "RPBE": -0.98}}, "by_coverage": [{"guests_per_nm2": 1.35, "guests'_spacing_along_their_rows_and_between_those_A": [8.6, 8.6], "doubts": ["Some of these results are doubtful; see the notes after them."], "results": {"r²SCAN": {"specific_resistance_fOhm_m2": 1.12, "conductance_per_fOhm_m2": 0.4845, "perfect_crystal's_ballistic_conductance_per_fOhm_m2": 1.06, "percent_of_channels_reflected": 54.3, "program's_estimate_of_the_k_sum's_error_in_the_conductance_percent": 0.7}, "PBEsol": {"specific_resistance_fOhm_m2": 1.07, "conductance_per_fOhm_m2": 0.4966, "perfect_crystal's_ballistic_conductance_per_fOhm_m2": 1.06, "percent_of_channels_reflected": 53.3, "program's_estimate_of_the_k_sum's_error_in_the_conductance_percent": 0.7}, "LAK": {"specific_resistance_fOhm_m2": 1.18, "conductance_per_fOhm_m2": 0.4711, "perfect_crystal's_ballistic_conductance_per_fOhm_m2": 1.06, "percent_of_channels_reflected": 55.5, "program's_estimate_of_the_k_sum's_error_in_the_conductance_percent": 0.7}}, "clean_boundary's_specific_resistance_fOhm_m2": {"r²SCAN": 1.11, "PBEsol": 1.06, "LAK": 1.18}, "added_resistance_fOhm_m2": {"r²SCAN": 0.01, "PBEsol": 0.01, "LAK": 0.0}, "added_as_percent_of_the_clean": {"r²SCAN": 1, "PBEsol": 1, "LAK": 0}, "agreement": "The change is within our margin of 3% in every method.", "in_r²SCAN": {"guest's_neighbours_within_1.25_times_its_shortest_bonds_A": {"Ni": [1.91, 1.96], "Al": [1.99, 2.01, 2.13, 2.2]}, "widening_over_the_clean_boundary_A": 0.03, "grains'_slide_from_the_start_A": 0.07, "largest_change_in_a_distance_under_3.5_A_from_the_start_A": 0.02, "guest's_Bader_charge_e": -2.35}, "notes_on_the_results": {"doubts": ["In r²SCAN and PBEsol and LAK this cell or the clean one lacks the second, refined self-consistent run, so their difference is less sure."]}}, {"guests_per_nm2": 4.06, "guests'_spacing_along_their_rows_and_between_those_A": [4.0, 6.1], "doubts": ["Some of these results are doubtful; see the notes after them."], "results": {"r²SCAN": {"specific_resistance_fOhm_m2": 1.22, "conductance_per_fOhm_m2": 0.4625, "perfect_crystal's_ballistic_conductance_per_fOhm_m2": 1.06, "percent_of_channels_reflected": 56.3, "program's_estimate_of_the_k_sum's_error_in_the_conductance_percent": 0.6}, "PBEsol": {"specific_resistance_fOhm_m2": 1.18, "conductance_per_fOhm_m2": 0.4711, "perfect_crystal's_ballistic_conductance_per_fOhm_m2": 1.06, "percent_of_channels_reflected": 55.7, "program's_estimate_of_the_k_sum's_error_in_the_conductance_percent": 0.7}, "LAK": {"specific_resistance_fOhm_m2": 1.27, "conductance_per_fOhm_m2": 0.4508, "perfect_crystal's_ballistic_conductance_per_fOhm_m2": 1.06, "percent_of_channels_reflected": 57.4, "program's_estimate_of_the_k_sum's_error_in_the_conductance_percent": 0.7}}, "clean_boundary's_specific_resistance_fOhm_m2": {"r²SCAN": 1.11, "PBEsol": 1.06, "LAK": 1.18}, "added_resistance_fOhm_m2": {"r²SCAN": 0.1, "PBEsol": 0.12, "LAK": 0.09}, "added_as_percent_of_the_clean": {"r²SCAN": 9, "PBEsol": 11, "LAK": 8}, "agreement": "All 3 methods with a value have it raise the resistance, by 8% to 11%.", "in_r²SCAN": {"guest's_neighbours_within_1.25_times_its_shortest_bonds_A": {"Ni": [1.9, 1.95], "Al": [2.0, 2.04, 2.13, 2.23]}, "widening_over_the_clean_boundary_A": 0.09, "grains'_slide_from_the_start_A": 0.29, "largest_change_in_a_distance_under_3.5_A_from_the_start_A": 0.17, "guest's_Bader_charge_e": -2.3}, "notes_on_the_results": {"doubts": ["In r²SCAN and PBEsol and LAK this cell or the clean one lacks the second, refined self-consistent run, so their difference is less sure."]}}], "the_boundary": {"about": "In r²SCAN, for the clean boundary in the periodic bicrystal. A bond joins unlike atoms within 3.1 Å. An atom is disturbed if its neighbours lie, as a root mean square, over a tenth of the shortest bond from their places in either grain.", "lattice_constants_A": [2.864, 2.864, 2.864], "energy_J_m2": 1.198, "excess_volume_A3_per_A2": 0.5, "repeat's_area_A2": 24.6, "the_boundary's_plane_is": "no mirror or glide plane", "disturbed_atoms_per_nm2": 61.0, "net_bonds_missing_per_nm2": 24.4, "shortest_distances_A": {"bicrystal": {"Al–Al": 2.65, "Al–Ni": 2.34, "Ni–Ni": 2.4}, "bulk": {"Al–Al": 2.86, "Al–Ni": 2.48, "Ni–Ni": 2.86}}}, "structure_at_4.06_guests_per_nm2": {"guest's_place_among_the_atoms_between_counted_from_0": 22, "repeat_in_the_plane_A": [[4.05, 0.0, 0.0], [2.025, 6.075, 0.0]], "lower_crystal": {"fills_the_heights_below_A": 4.284, "vectors_A": [[4.05, 0.0, 0.0], [-2.025, 6.075, 0.0], [0.0, -2.7, 0.9546]], "atoms_A": [["Ni", 2.011, 4.868, 4.522], ["Al", 2.011, 4.193, 6.909]]}, "atoms_between_A": [["Ni", 2.012, 4.871, 4.52], ["Al", 4.034, 3.522, 5.001], ["Ni", 2.007, 2.163, 5.466], ["Al", 4.032, 0.823, 5.962], ["Ni", 4.03, 5.554, 6.434], ["Al", 2.006, 4.194, 6.9], ["Ni", 4.03, 2.857, 7.388], ["Al", 2.007, 1.507, 7.858], ["Ni", 4.032, 0.132, 8.359], ["Al", 4.033, 4.854, 8.804], ["Ni", 2.01, 3.553, 9.302], ["Al", 4.03, 2.132, 9.769], ["Ni", 2.012, 0.75, 10.153], ["Al", 2.006, 5.601, 10.898], ["Ni", 4.037, 4.122, 11.132], ["Al", 1.987, 2.795, 11.593], ["Ni", 3.995, 1.755, 12.291], ["Ni", 1.978, 0.116, 12.501], ["Al", 1.986, 5.822, 13.655], ["Al", 3.999, 3.855, 13.654], ["Al", 2.061, 1.814, 14.1], ["Ni", 1.959, 4.171, 15.263], ["C", 4.778, 2.722, 15.275], ["Ni", 3.99, 5.779, 15.278], ["Al", 3.973, 0.82, 16.128], ["Ni", 1.929, 2.1, 16.681], ["Al", 3.894, 3.618, 16.879], ["Ni", 1.894, 4.838, 17.61], ["Al", 1.903, 0.111, 17.971], ["Ni", 3.897, 1.521, 18.459], ["Al", 1.888, 2.832, 18.979], ["Ni", 3.922, 4.184, 19.389], ["Al", 1.889, 5.556, 19.909], ["Ni", 1.879, 0.812, 20.384], ["Al", 3.913, 2.164, 20.861], ["Ni", 1.896, 3.522, 21.336], ["Al", 3.92, 4.862, 21.802], ["Ni", 3.922, 0.132, 22.297], ["Al", 1.892, 1.488, 22.763], ["Ni", 3.914, 2.84, 23.24], ["Al", 1.891, 4.183, 23.724]], "upper_crystal": {"fills_the_heights_above_A": 23.958, "vectors_A": [[-4.05, 0.0, 0.0], [2.025, -6.075, 0.0], [0.0, 2.7, 0.9546]], "atoms_A": [["Ni", 3.915, 1.484, 18.469], ["Al", 3.915, 2.159, 20.855]]}}, "notes_on_the_results": {"doubts": ["Few or none of the search's random starts led straight to this form, so a lower one may well exist."]}, "run_times": ["r²SCAN relaxation between two leads, in our DFT code (70 atoms): 10 s on one H200.", "r²SCAN relaxation of a bicrystal and its third vector, in our DFT code, 2 runs (168 to 169 atoms): 56 to 176 s each on 32 vCPUs (AMD EPYC 9755, Intel Xeon).", "r²SCAN relaxation between two leads, in our DFT code, 2 runs (71 to 211 atoms): 114 to 468 s each on 32 vCPUs (Intel Xeon).", "r²SCAN transmission in our DFT code (307 atoms): 218 s on one H100.", "PBEsol transmission in our DFT code (307 atoms): 230 s on one H100.", "LAK transmission in our DFT code (307 atoms): 462 s on one H100.", "r²SCAN transmission in our DFT code, 2 runs (102 to 103 atoms): 524 to 725 s each on 32 vCPUs (AMD EPYC 9755, Intel Xeon).", "PBEsol transmission in our DFT code, 2 runs (102 to 103 atoms): 742 to 1,080 s each on 32 vCPUs (AMD EPYC 9755, Intel Xeon).", "LAK transmission in our DFT code, 2 runs (102 to 103 atoms): 718 to 1,344 s each on 32 vCPUs (AMD EPYC 9755, Intel Xeon).", "r²SCAN relaxation of a bicrystal and its third vector, in our DFT code, 2 runs (56 to 57 atoms): 34 to 157 s each on 16 vCPUs (AMD EPYC 9755, Intel Xeon 6975P-C)."]}